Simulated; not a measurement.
{"formula": "V3FeRu2", "space_group": "Cmmm", "property": "Bader charges", "method": {"name": "r²SCAN, with Bader's analysis of the density", "program": "our DFT code", "known_error": "In our tests on over 100 crystals, our DFT code's and VASP's mean charges of an element differed by 0.01 e in the median, and by about 0.3 e at most, in perchlorates, where our DFT code's match a calculation with all the electrons."}, "notes": ["Sites are numbered by element in the order of the structure's list, and are given only where an element's atoms differ by 0.05 e or more.", "A Bader charge is not an oxidation state: in a salt it's usually smaller, and in an alloy it also counts how the atoms share the space.", "Our own script averages the atoms' charges, and gives any maximum of the density on a bond between two like atoms of a non-metal or metalloid to those atoms.", "Electrons between the atoms, as in an electride, count as an atom's unless the density has a maximum there.", "The remaining notes are on the crystal's structure and ground state.", "r²SCAN puts the magnetic metals Cr, Fe and Co too low in energy beside many of their compounds, so one that has been made can seem unstable, most of all where that element is among its competing phases.", "r²SCAN can give a metal moments that are too large, or that the real one lacks, and can choose the wrong order."], "caution": "The crystal's structure or ground state is in some doubt; see the notes after the results.", "values": {"mean_charges_e": {"V": 1.0, "Fe": -0.53, "Ru": -1.23}, "charges_of_unlike_sites_e": {"V1": 1.04, "V2": 0.97, "Ru1": -1.4, "Ru2": -1.08, "Ru3": -1.22}, "mean_basin_volumes_Å3": {"V": 9.7, "Fe": 13.2, "Ru": 17.8}}, "structure": {"cell": {"a": 4.182, "b": 12.6, "c": 5.921}, "sites": [["V", "4k", 0, 0, 0.246], ["V", "8n", 0, 0.3302, 0.2407], ["Fe", "4i", 0, 0.1632, 0], ["Ru", "2b", 0.5, 0, 0], ["Ru", "2c", 0.5, 0, 0.5], ["Ru", "4j", 0, 0.1663, 0.5]], "relaxed_in": "r²SCAN", "starting_structure": "a calculated one from the Alexandria database"}, "ground_state": {"method": "r²SCAN", "program": "our DFT code", "energy_above_hull_meV_per_atom": 68, "magnetic_order": "antiferromagnetic", "kind_of_order_is_decided_in_this_method": false}, "notes_on_the_results": {"notes": ["The remaining notes are on the crystal's structure and ground state.", "The magnetic order is undecided, since the lowest states are too close to rank with confidence."]}, "run_times": {"this_property": ["Our DFT code, r²SCAN single point with Bader charges (12 atoms, 560 k-points, spin-polarised): 2.3 min on 16 vCPUs (Intel Xeon)."]}}